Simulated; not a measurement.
{"formula": "Cu3N", "space_group": "Pm-3m", "property": "the optical frequencies, with the atoms that move in each", "method": {"name": "lattice dynamics at Γ, starting from the crystal as relaxed in revPBE+D3", "program": "our DFT code", "run_in": "revPBE+D3", "as_run": ["Our DFT code calculated the vibrations at Γ by perturbation theory in revPBE+D3, for the relaxed crystal."], "in_general": "The harmonic frequencies at the zone centre of the primitive cell are calculated in the ground state's own method and magnetic order, for a metal or an insulator. They leave out the longitudinal shift, anharmonicity and the rest of the zone, so they can't show that a crystal is stable. Against 15 or more crystals' measurements, r²SCAN's and HSE06's highest frequency was typically 2 or 3% off, more if soft. Our DFT code gives the force constants, or VASP the forces on displaced atoms, from which our own scripts take them. The scripts impose the crystal's symmetry and the acoustic sum rule, and find the modes."}, "notes": ["Our DFT code calculated the vibrations at Γ by perturbation theory in revPBE+D3, for the relaxed crystal."], "structure": {"cell": {"a": 3.768}, "sites": [["Cu", "3c", 0, 0.5, 0.5], ["N", "1b", 0.5, 0.5, 0.5]], "relaxed_in": "revPBE+D3", "starting_structure": "a measured one from the Crystallography Open Database"}, "values": {"lowest_optical_vibration_at_Γ_in_cm⁻¹": 84, "highest_vibration_at_Γ_without_the_longitudinal_shift_in_cm⁻¹": 687}, "notes_on_the_results": {"notes": ["Optical vibrations at Γ in cm⁻¹, each with the element that has the largest share of its kinetic energy: 84 (×3, 100% Cu), 150 (×3, 87% Cu), 687 (×3, 80% N). In a polar crystal these are the transverse frequencies.", "Each element's frequency in cm⁻¹, if one of its atoms moved in every primitive cell, all in step, with the other atoms held, as a root mean square over sites and directions: Cu 199 and N 619. That leaves out the forces between an atom and its own copies, the nearest 3.8 Å away, so an atom that moved alone could be far faster. The root mean square of all the frequencies at Γ, with the three acoustic ones as zero, is 354 cm⁻¹."]}, "run_times": {"this_calculation": ["Our DFT code, revPBE+D3 DFPT Γ-point phonons with their ground state (4 atoms, 4,000 k-points): 64 s on 16 vCPUs (AMD EPYC)."]}}